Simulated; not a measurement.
{"fragment": "NH3", "formula": "H3N", "face": "Rh(100)", "about": "Part of a network of reactions for the thermal atomic layer deposition of Rh on itself. The slab was cut from the crystal at rev-vdW-DF2's lattice (a = 3.811 Å), and is 7.6 Å thick, with its lowest 60% of atoms held. In rev-vdW-DF2 its surface energy is 14% above that of the lowest face that was tried, (111). In rev-vdW-DF2's tests of this slab with Cl, CO and an adatom, a finer k-mesh than the energies' moved an energy of adsorption by up to 0.01 eV (0.6%), a wider cell (where the site was the same) by 0.007 eV (0.4%), and more held layers by 0.02 eV (1.1%), where the percentages are of those energies' mean size.", "method": "Plane-wave PAW DFT. rev-vdW-DF2 made the structures and vibrations, from starts that learned potentials proposed, and r²SCAN+rVV10, optB88-vdW and RPBE are single points on those structures. optB88-vdW is close kin to rev-vdW-DF2, so their agreement shows little, and RPBE has no dispersion, so it binds large fragments too weakly. A star marks what is adsorbed. Each fragment is alone in its cell on a clean face, where a film that grows is crowded and rough. Energies are electronic, with no zero-point energy unless they say so. The slab is Rh80, with its lowest 48 atoms held, in a cell of 1.16 nm² by 22.5 Å, with a dipole correction. Its k-mesh is 2×2 shifted for structures and 3×3 for energies, which are extrapolated from a Gaussian smearing of 0.2 eV. Each energy had a search for lower electronic states. rev-vdW-DF2's also tested for a magnet, and the other methods have spin only where it found one. Free molecules and solids were relaxed in rev-vdW-DF2 too, in cells and meshes of their own, and each method has one cutoff for them and the slab. Atoms count as bonded within 1.22 times the sum of their covalent radii plus 0.1 Å, and hollows of different stacking aren't told apart. Wavenumbers are with the slab held still, so by the reduced mass the stretch of a bond to one of its atoms is too low, by up to about half where that atom is much the lighter.", "search": "The learned potential PET-MAD relaxed 32 starts, which were made by docking it at random sites. It then tried 16 changes to the lowest. Another learned potential relaxed 96 more starts. DFT relaxed 1 of the proposed structures.", "known_errors": ["Against 9 binding energies of H, O and small molecules on Ru, Rh and Ir, derived from measurements, the mean absolute error was 0.33 eV (29% of the mean size) in rev-vdW-DF2, 0.49 (43%) in r²SCAN+rVV10, 0.33 (29%) in optB88-vdW and 0.29 (25%) in RPBE. In rev-vdW-DF2, all of them were too strong. RPBE's error is mostly that of NH₃ and two alkanes, which it binds too weakly or not at all. In rev-vdW-DF2, 7 differences between them of over 0.2 eV (0.61 on average) were 25% off, and 100% had the right sign. So rev-vdW-DF2 missed our pass mark (0.2 eV and 25%, with differences under 50% off and 85% right in sign). Trends between faces are barely tested. No measured case had a halogen, a precursor or a large ligand, or was on Mo or a compound.", "A random 75 early fragments were searched again, about three times as hard and from another seed. In rev-vdW-DF2 that found a state over 0.1 eV lower (3% of a mean formation energy) in 6 of them, by at most 0.8 eV. The larger ones among them had had about 50 to 65 starts on PET-MAD, where later ones have 112."], "adsorption_energy_eV": {"reaction": "NH3(g) → NH3*", "rev-vdW-DF2": -1.17, "r²SCAN+rVV10": -1.29, "optB88-vdW": -1.16, "RPBE": -0.64, "range": "0.65 eV, 61% of their mean size (0.13 eV without RPBE)", "signs": "agree"}, "desorption": {"about": "Whole, by detailed balance with an ideal gas, assuming that every collision sticks with no barrier, on 15 sites a nm². It may react sooner. The adsorbate's atoms vibrate harmonically on a rigid slab, with imaginary modes and those under 50 cm⁻¹ raised to that, which understates the entropy of what is loosely bound.", "°C": [200, 300, 400], "rev-vdW-DF2_zero_point_change_on_adsorbing_eV": 0.1, "free_energy_of_adsorption_at_10_Pa_eV": {"rev-vdW-DF2": [-0.07, 0.14, 0.35], "r²SCAN+rVV10": [-0.2, 0.01, 0.22], "optB88-vdW": [-0.07, 0.14, 0.35], "RPBE": [0.45, 0.66, 0.87]}, "log10_rate_constant_per_s": {"rev-vdW-DF2": [3.5, 5.5, 6.8], "r²SCAN+rVV10": [2.2, 4.3, 5.8], "optB88-vdW": [3.6, 5.5, 6.8], "RPBE": [9.1, 10.1, 10.7], "range": [6.9, 5.8, 4.9], "range_without_RPBE": [1.4, 1.2, 1.0]}}, "in_rev-vdW-DF2": {"bonded": "N to 1 Rh", "bonds_to_the_slab_Å": {"N1–Rh(s)": [2.14]}, "own_bonds_Å": {"N1–H2": 1.02, "N1–H3": 1.02, "N1–H4": 1.02}, "bader_charge_e": 0.18, "bader_charges_e": {"N1": -0.99, "H2": 0.39, "H3": 0.39, "H4": 0.39}, "work_function_eV": {"clean": 5.37, "with_it": 4.55}, "d_band_centre_of_the_bonded_atoms_when_clean_eV": -1.7, "largest_move_of_a_slab_atom_Å": 0.11, "wavenumbers_cm-1": "31 79 81 351 590 593 1131 1577 1579 3326 3442 3443", "structure_Å": "N1 0.00 0.00 2.25; H2 -0.43 -0.87 2.59; H3 0.95 0.07 2.62; H4 -0.55 0.80 2.58; Rh(s) 0.04 -0.01 0.11"}, "run_times": ["a search for a fragment's poses with the learned potential PET-MAD (84 atoms): 119 s on 16 vCPUs (AMD EPYC).", "relaxations with a learned potential, and not DFT (84 atoms): 8 s on one shared H100.", "rev-vdW-DF2 relaxation of a slab, 2 runs (80 to 84 atoms): 67 to 266 s each on 16 vCPUs (Intel Xeon).", "rev-vdW-DF2 single point on a slab, with a search for lower electronic states, 3 runs (80 to 84 atoms): 26 to 693 s each on 16 vCPUs (AMD EPYC, Intel Xeon).", "r²SCAN+rVV10 single point on a slab, with a search for lower electronic states, 2 runs (80 to 84 atoms): 161 to 309 s each on 16 vCPUs (AMD EPYC, Intel Xeon).", "optB88-vdW single point on a slab, with a search for lower electronic states, 2 runs (80 to 84 atoms): 98 to 169 s each on 16 vCPUs (Intel Xeon).", "RPBE single point on a slab, with a search for lower electronic states, 2 runs (80 to 84 atoms): 41 to 83 s each on 16 vCPUs (Intel Xeon).", "rev-vdW-DF2 force constants of an adsorbate by finite differences in the DFT code (84 atoms): 1,270 s on 16 vCPUs (Intel Xeon)."]}